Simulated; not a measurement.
{"material": "amorphous Ga₀.₉Sn₀.₁O₁.₅₅ on 4H-SiC", "family": "amorphous insulators on GaN and silicon carbide", "design": {"channel": "4H-SiC", "host": "Ga", "guest": "Sn", "share": 0.1, "nitrogen": 0}, "what": "band alignment of amorphous Ga₀.₉Sn₀.₁O₁.₅₅ on 4H-SiC(0001)", "method": "The line-up is the mean of 10 stacks in r²SCAN, and the insulator's edges are the median of 6 vibrating cells in dielectric-dependent PBE0. All were quenched with the learned potential PET-MAD. The channel's edges are HSE06's, with spin–orbit coupling. The code is our DFT code, but for the channel's lattice and spin–orbit shift and the permittivity, which are VASP's. The interfaces are abrupt, with no interlayer. A stack has a gap if r²SCAN gives it over 0.3 eV at its one k-point. The others are averaged in, and the barriers are unsound if they are the majority. The optical permittivity is from r²SCAN in VASP.", "check_against_measurements": {"summary": "Barriers for holes were compared with 18 photoemission values from three groups, mostly of simple oxides on GaN. A change of insulator within one group's values was 0.63 eV off, against 1.03 eV for predicting no change, but among the metal oxides alone it was hardly better than predicting no change. Barriers for electrons failed the same check (1.6 eV off, no better than no change), and oxynitrides, the interface's own dipole and the other properties are unchecked.", "properties": {"barrier for holes": {"bar": "missed, with an error in a change of 0.63 eV, where 0.5 was allowed and predicting no change gives 1.03", "least_change_taken_as_resolved": "0.65 eV"}}, "failed": {"barrier for electrons": "an error in a change of 1.63 eV, against a bar of 0.50 and 1.60 for predicting no change"}}, "known_limit": "Against 12 measured cases on GaN and SiC, ten of this method's conduction edges were within about 0.8 eV, as often high as low. MgO's was about 3 eV too low, and that of an oxide of Al and Ti 1.5 eV too high. So a change in the barrier for electrons between insulators was no better than predicting none.", "caveats": ["By our own rule, a cell is partly crystallised if its cations' strongest Bragg peak is over half a perfect crystal's. Glassy ones have 0.15 to 0.4 of it, and some lie between.", "The hybrid's gaps of these glasses can miss those of real films by about 2 eV either way. Silica's is 9.9 eV against a measured 8.9 (Afanas'ev and Stesmans, 2000), and MgO's barriers on GaN are 2.3 eV for holes and 0.1 for electrons, against a measured 1.2 and 2.8 (Supardan and colleagues, 2019)."], "percent_of_stacks_with_a_gap": 90.0, "channel_gap_ev": 3.137, "values": {"electron_barrier_ev": -1.322, "hole_barrier_ev": 2.523, "insulator_gap_ev": 4.338, "density_g_cm3": 5.217, "optical_permittivity": 3.542}, "standard_errors_of_sampling": {"electron_barrier_ev": 0.125, "hole_barrier_ev": 0.126, "insulator_gap_ev": 0.054, "density_g_cm3": 0.077, "optical_permittivity": 0.039}, "partly_crystallised_but_counted_with_the_rest": {"stacks": "0 of 10", "cells_of_the_glass": "0 of 6"}, "definitions": "The barrier for holes is the channel's valence edge less the insulator's, and that for electrons is the insulator's conduction edge less the channel's. By our own rule, the glass's valence edge passes over one filled level for every 20 anions, which in oxides usually puts it 0.2 to 0.7 eV under the highest, and with nitrogen can put it further. Its conduction edge passes over up to as many empty levels that are spread over fewer than ten atoms.", "run_times": ["r²SCAN and HSE06 on the channel's crystal in our DFT code (8 atoms): 8 s on 16 vCPUs (Intel Xeon).", "melt, quench and vibrations of the glass with PET-MAD, 6 runs (125 atoms): 1,411 to 2,891 s each on 4 vCPUs (AMD EPYC, Intel Xeon).", "r²SCAN relaxation of the glass in our DFT code, 6 runs (125 atoms): 175 to 700 s each on 16 vCPUs (Intel Xeon).", "levels of the glass in our DFT code, once with HSE06 and twice with dielectric-dependent PBE0, 6 runs (125 atoms): 685 to 1,066 s each on 16 vCPUs (Intel Xeon).", "melt and quench of the insulator on the channel with PET-MAD, 10 runs (292 atoms): 824 to 1,701 s each on 16 vCPUs (AMD EPYC, Intel Xeon).", "r²SCAN relaxation of the stack in our DFT code, 10 runs (388 atoms): 223 to 685 s each on 16 vCPUs (Intel Xeon)."]}